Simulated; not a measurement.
{"formula": "MgCrF5", "space_group": "Immm", "property": "Bader charges", "method": {"name": "r²SCAN+U (U = 1 eV on Cr), with Bader's analysis of the density", "program": "our DFT code", "known_error": "In our tests on over 100 crystals, our DFT code's and VASP's mean charges of an element differed by 0.01 e in the median, and by about 0.3 e at most, in perchlorates, where our DFT code's match a calculation with all the electrons."}, "notes": ["Sites are numbered by element in the order of the structure's list, and are given only where an element's atoms differ by 0.05 e or more.", "A Bader charge is not an oxidation state: in a salt it's usually smaller, and in an alloy it also counts how the atoms share the space.", "Our own script averages the atoms' charges, and gives any maximum of the density on a bond between two like atoms of a non-metal or metalloid to those atoms.", "The remaining notes are on the crystal's structure and ground state.", "In our tests on five chlorides and bromides, the gap in r²SCAN with a U was up to 1.5 eV too narrow. We have tested no fluoride, whose gap may be several eV too narrow.", "r²SCAN+U can choose the wrong magnetic order, or give one to a crystal that really has none."], "values": {"mean_charges_e": {"Mg": 1.82, "Cr": 2.1, "F": -0.78}, "charges_of_unlike_sites_e": {"F1": -0.73, "F2": -0.8, "F3": -0.79}, "mean_basin_volumes_Å3": {"Mg": 5.2, "Cr": 7.2, "F": 15.0}}, "structure": {"cell": {"a": 3.699, "b": 6.268, "c": 7.553}, "sites": [["Mg", "2a", 0, 0, 0], ["Cr", "2c", 0.5, 0.5, 0], ["F", "2d", 0.5, 0, 0.5], ["F", "4h", 0, 0.3061, 0.5], ["F", "4i", 0, 0, 0.2491]], "relaxed_in": "r²SCAN+U (U = 1 eV on Cr)", "starting_structure": "a calculated one from the Alexandria database"}, "ground_state": {"method": "r²SCAN+U", "program": "our DFT code", "energy_above_hull_meV_per_atom": 86, "magnetic_order": "antiferromagnetic"}, "notes_on_the_results": {"notes": ["The remaining notes are on the crystal's structure and ground state.", "Another structure of this formula, one built by analogy with a form of BaCrF₅, in space group P2_12_12_1, lies 42 meV per atom below the crystal."]}, "run_times": {"this_property": ["Our DFT code, r²SCAN+U single point with Bader charges (14 atoms, 243 k-points, spin-polarised): 9 s on 16 vCPUs (AMD EPYC)."]}}